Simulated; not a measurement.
{"formula": "ScMg4Hf", "space_group": "P4/mmm", "property": "altermagnetism and spin splitting", "method": {"name": "r²SCAN", "program": "dft", "known_error": "Its classing of a given order agreed with a second analysis for all 137 antiferromagnets in our tests, so it is as sure as the calculated order and structure."}, "notes": ["The values leave out spin–orbit coupling."], "caution": "The crystal's structure or ground state is in some doubt; see the notes after the results.", "values": {"is_altermagnet": false, "largest_spin_moment_within_a_sphere_μB": 0.35}, "structure": {"cell": {"a": 3.168, "c": 13.345}, "sites": [["Sc", "1a", 0, 0, 0], ["Mg", "2g", 0, 0, 0.3359], ["Mg", "2h", 0.5, 0.5, 0.1702], ["Hf", "1d", 0.5, 0.5, 0.5]], "relaxed_in": "r²SCAN", "starting_structure": "a calculated one from the Alexandria database"}, "ground_state": {"method": "r²SCAN", "program": "dft", "energy_above_hull_meV_per_atom": 50, "magnetic_order": "antiferromagnetic", "kind_of_order_is_decided_in_this_method": false}, "notes_on_the_results": {"notes": ["In the calculated order, spins are opposed in 1/4 of the Hf–Hf pairs at 3.17 Å and in half at 4.48 Å. The real crystal's pattern can be another.", "It isn't an altermagnet, since a translation takes one spin's atoms to the other's, which makes the two spins' bands the same at every k-point. None of the orders that were searched is one.", "The remaining notes are on the crystal's structure and ground state.", "The magnetic order is undecided, since the lowest states are too close to rank with confidence. DFT often gives a metal weak moments that the real one lacks, so this one's may not be real.", "In its magnetic order, a distortion shifts atoms by up to 0.02 Å, which is averaged out in the structure that is given."]}}